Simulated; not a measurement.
{"formula": "Cr3C2", "space_group": "Pnma", "property": "surface energy and work function", "of": {"face": "(1 0 0)", "termination": "Cr, with C at 0.41 Å beneath it as cut"}, "method": {"name": "r²SCAN on a slab", "program": "dft", "known_error": "In our r²SCAN tests on four faces of Fe and Ni, work functions were 0.25 to 1.0 eV too low, and Fe's mean surface energy matched measurement; other magnets' are untested."}, "notes": ["The slab was started in the crystal's magnetic order, and no other was tried at the face.", "The surface stress is rough: in our test on one face of a metal, it went from 0.8 to 1.9 N/m with the mesh and the thickness.", "The moments are sizes, for each element's outermost atoms, however deep those lie. Each is within a sphere whose radius is about 0.4 of its atom's shortest bond, so a change in that bond at the face changes the value by that alone.", "The cut breaks 49.8 Cr–Cr (2.51 to 2.82 Å) and 31.1 Cr–C (2.05 to 2.67 Å) bonds per nm², for the two new faces together.", "The slab is bare and stoichiometric. A learned potential (PET-OMat) chose its cut and starting positions, from which r²SCAN relaxed it. A reconstruction may have been missed, and no other thickness was tried.", "The remaining notes are on the crystal's structure and ground state.", "r²SCAN can give a metal moments that are too large, or that the real one lacks, and can choose the wrong order."], "caution": "The crystal's structure or ground state is in some doubt; see the notes after the results.", "structure": {"cell": {"a": 5.543, "b": 2.795, "c": 11.504}, "sites": [["Cr", "4c", 0.0233, 0.25, 0.0971], ["Cr", "4c", 0.181, 0.25, 0.7269], ["Cr", "4c", 0.3674, 0.25, 0.9303], ["C", "4c", 0.0982, 0.25, 0.294], ["C", "4c", 0.2338, 0.25, 0.5461]], "relaxed_in": "r²SCAN", "starting_structure": "a measured one from the Crystallography Open Database", "slab": {"atoms": 40, "thickness_A": 11.1, "surface_cell": {"a": 2.8, "b": 11.5, "gamma": 90.0}}}, "values": {"surface_energy_J_per_m2": 2.58, "work_function_eV": 3.83, "tensile_surface_stress_averaged_over_directions_N_per_m": -1.9, "outer_atoms_move_out_from_slab_middle_A": {"Cr": -0.14}, "moment_within_spheres_of_topmost_atoms_μB": {"Cr": 2.64}, "their_moment_within_spheres_in_the_crystal_μB": {"Cr": 1.64}}, "ground_state": {"method": "r²SCAN", "program": "dft", "energy_above_hull_meV_per_atom": 0, "magnetic_order": "antiferromagnetic"}, "notes_on_the_results": {"notes": ["The remaining notes are on the crystal's structure and ground state.", "Learned potentials relaxed some other structures of this formula and put them higher, and DFT didn't calculate them, so one may still be lower."]}, "run_times": {"this_property": ["The learned potential PET-OMat, first guess at the structure, which DFT may not use (20 atoms): 9 s on 4 vCPUs (Intel Xeon).", "The learned potential PET-OMat, screening and relaxations of candidate slabs, 4 runs: from 45 s (at most 96 atoms, 1 face) to 2.3 min (at most 140 atoms, 6 faces) on 16 vCPUs (Intel Xeon), summing to 6.5 min.", "r²SCAN relaxation in a fixed cell, 2 runs (spin-polarised, cell with vacuum): 14 min (20 atoms, 91 k-points, 12 steps) and 42 min (60 atoms, 39 k-points, 8 steps) on 16 vCPUs.", "r²SCAN relaxation in a fixed cell (40 atoms, 52 k-points, spin-polarised, cell with vacuum, 14 steps): 1.8 h on 32 vCPUs (AMD EPYC).", "r²SCAN single point, 6 runs (spin-polarised): from 3.4 min (20 atoms, 1,200 k-points) to 29 min (60 atoms, 100 k-points, cell with vacuum) on 16 vCPUs, summing to 67 min.", "r²SCAN relaxation in a fixed cell, with its SCF unconverged (40 atoms, 52 k-points, spin-polarised, cell with vacuum): 12 min on 16 vCPUs (AMD EPYC).", "Together these used 94 vCPU-hours.", "These runs were for 3 cuts of its faces together."]}}